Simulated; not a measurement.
{"property": "the formation energy and dipole of a step, from a vicinal face", "crystal": "fcc Pt", "terrace": "(100)", "step": "the step along [011]", "vicinal_face": "(11 -1 1)", "PBEsol_sizes_ang": {"terraces' width": 15.23, "step's period": 2.77, "step's height": 1.96}, "series": ["The step along [011] on Pt(100), by the terraces' width", "The step along [011] between (100) terraces, on the (11 -1 1) faces of fcc crystals, by the crystal"], "method": "Plane-wave PAW DFT in VASP 6.6.1, in r²SCAN+rVV10, PBEsol, RPBE and LDA, with the dataset Pt (made for PBE), a cutoff of 400 eV and 0.3 eV of first-order Methfessel–Paxton smearing, from which the energies are extrapolated to none. In rVV10, b is 11.95. PBEsol relaxed the atoms, keeping their symmetry, until no force passed 0.007 eV/Å, with rough real-space projectors and 17 k-points in the whole zone. Each method's energy is a single point on that structure, stretched to the method's own bulk lattice, on 96 k-points in PBEsol and as dense a mesh in the others. Each slab's energy includes a small correction for the truncation of its Ewald sum. The runs have no spin. There is no spin–orbit, zero-point or thermal term. No reconstruction was tried, though some real faces and edges have one.", "definitions": "A vicinal face is a regular staircase of terraces and steps, each one layer high. The step's energy is the face's energy less that of its terraces, for each period or length of step, so it includes the steps' interaction at this spacing. The terraces' part is read from a straight line through the energies of relaxed flat slabs of 4 to 13 layers, whose single points have 1600 k-points, at as many Pt atoms for the area projected on the terrace. That fit, and the mean that gives the terrace's work function, weight the thicker slabs more. The dipole is the fall in the work function from the flat terrace's, times the face's area for each period of step and the vacuum's permittivity, and is positive with its positive end outward. Each slab was cut from the bulk crystal with a centre of inversion, so that its two faces are alike, and no atom is held. Lengths are in Å, and atoms are listed from the outermost in. Neighbours are those within 3.32 Å as cut. An atom's move and the mean change in its distances to them are from the slab as cut. Its d centre is the mean energy of its filled d states, relative to the Fermi level.", "known_errors": "This method missed our check against 13 measured step energies, some of which are free energies at high temperature. r²SCAN+rVV10's median error was 17% (PBEsol 11%, LDA 14%, RPBE 41%), within our mark of 20%, but only 61% of clearly different pairs came in the right order, where we asked for 80%. Its eight values on Cu, Ag, Pt and Pb were all within 20%, and two on TiN(100) within 31%. On Nb(110) it was five times the measured value, whose surface probably held oxygen. Its dipoles were 28% under the measured one on Cu(111), and 76% under on Pt(111). In PBEsol tests, steps' energies on Cu(111), Cu(100), Ru(0001), Mo(110) and Ir(111) stayed within ±1.5% in slabs 16 to 24 Å thick. Al's were up to 17% higher at 18 Å than at 24 Å with a denser k-mesh and wider smearing, and their dipoles were up to 3.5 times as large, or of the other sign. From 24 to 36 Å, four of Al's then stayed within ±3%, though their dipoles still moved by 10 to 28%. One on Ir(110) varied by ±9% from 18 to 30 Å, one on Pb(100) by ±10% from 18 to 24 Å, and one on Pb(111) by ±13% from 18 to 36 Å. On wide terraces of Cu and Ag, a k-mesh 1.7 times as dense each way moved them by 1 to 3%. Relaxing in each method moved those on Cu, Ru, Mo and TiN(100) by at most 0.5%. None of 13 steps found a lower structure when shaken in a cell twice as long.", "step_energy_meV_per_period": {"r²SCAN+rVV10": 37, "PBEsol": 39, "RPBE": -14, "LDA": 49}, "step_energy_meV_per_ang": {"r²SCAN+rVV10": 13.1, "PBEsol": 13.9, "RPBE": -4.8, "LDA": 17.6}, "agreement": "The methods disagree on its sign.", "changes_in_PBEsol's_energy_per_period_in_numerical_checks": {"a slab about 13 Å thick in place of 18": "+2 meV (6%)", "a k-mesh about 1.25 times as coarse each way": "-5 meV (13%)", "the two flat slabs of the nearest thicknesses in place of the line through all": "-7 meV (19%)"}, "trial_with_spin": "In r²SCAN+rVV10, on the relaxation's k-mesh and begun with 1 μB on each transition-metal atom, the thinner slab kept no moment over 0.05 μB.", "vicinal_face's_surface_energy_J_per_m2": {"r²SCAN+rVV10": 2.401, "PBEsol": 2.238, "RPBE": 1.589, "LDA": 2.41}, "vicinal_face's_work_function_eV": {"r²SCAN+rVV10": 5.76, "PBEsol": 5.75, "RPBE": 5.47, "LDA": 6.0}, "step_dipole_debye_per_period": {"r²SCAN+rVV10": 0.065, "PBEsol": 0.057, "RPBE": 0.047, "LDA": 0.057}, "change_in_PBEsol's_dipole_on_the_thinner_slab": "-0.003 debye (6%)", "in_PBEsol": {"missing_neighbours_per_period_beyond_the_terraces'": 1.0, "estimate_from_the_terrace's_energy_and_square_roots_of_neighbour_counts_meV_per_period": 281, "fall_in_the_step's_energy_by_relaxation_meV_per_period": 206, "slab": {"face": "(11 -1 1)", "atoms": {"Pt": 51}, "thickness_in_the_terrace's_layers": 9.3, "cell_ang": [[2.769, 0.0, 0.0], [1.385, 15.357, 0.0], [0.0, 0.0, 29.7]], "upper_face's_atoms_that_lack_neighbours": ["Pt at 2.77 7.18 23.47; 7 neighbours; moved by +0.00 -0.06 -0.21; bonds -2.4%; d centre -2.65 eV", "Pt at 2.77 4.49 23.18; 8 neighbours; moved by +0.00 -0.01 -0.15; bonds -1.0%; d centre -2.63 eV", "Pt at 2.77 1.76 22.88; 8 neighbours; moved by +0.00 +0.01 -0.09; bonds -0.8%; d centre -2.58 eV", "Pt at 1.38 14.37 22.56; 8 neighbours; moved by +0.00 +0.01 -0.06; bonds -1.0%; d centre -2.62 eV", "Pt at 1.38 11.69 22.28; 8 neighbours; moved by +0.00 +0.07 +0.01; bonds -1.2%; d centre -2.64 eV", "Pt at 1.38 9.01 22.10; 10 neighbours; moved by +0.00 +0.15 +0.19; bonds +0.7%; d centre -2.86 eV"]}}, "terrace's_surface_energy_J_per_m2": {"r²SCAN+rVV10": 2.407, "PBEsol": 2.242, "RPBE": 1.607, "LDA": 2.411}, "terrace's_work_function_eV": {"r²SCAN+rVV10": 5.82, "PBEsol": 5.8, "RPBE": 5.51, "LDA": 6.05}, "bulk_lattices_ang": {"r²SCAN+rVV10": {"a": 3.935}, "PBEsol": {"a": 3.917}, "RPBE": {"a": 3.991}, "LDA": {"a": 3.902}}, "doubts": ["Some of these results are doubtful; see the notes after them."], "notes_on_the_results": {"doubts": ["A numerical check moves PBEsol's 39 meV by 7 meV, so the values may be off by about as much.", "The energy is negative in RPBE, by which the unreconstructed terrace may be unstable against forming steps."]}, "run_times": ["r²SCAN+rVV10 fit of a bulk lattice, in VASP (1 atoms): 153 s on 16 vCPUs (AMD EPYC).", "PBEsol fit of a bulk lattice, in VASP (1 atoms): 38 s on 16 vCPUs (AMD EPYC).", "RPBE fit of a bulk lattice, in VASP (1 atoms): 43 s on 16 vCPUs (AMD EPYC).", "LDA fit of a bulk lattice, in VASP (1 atoms): 37 s on 16 vCPUs (AMD EPYC).", "PBEsol relaxation of a slab, in VASP, 2 runs (37 to 51 atoms): 1,398 to 1,575 s each on 32 vCPUs (AMD EPYC).", "r²SCAN+rVV10 single point of a slab, in VASP, 2 runs (37 to 51 atoms): 1,036 to 3,298 s each on 32 vCPUs (AMD EPYC).", "PBEsol relaxation of a slab, in VASP, 10 runs (4 to 13 atoms): 46 to 587 s each on 16 vCPUs (AMD EPYC, Intel Xeon).", "r²SCAN+rVV10 single point of a slab, in VASP, 11 runs (4 to 13 atoms): 153 to 1,645 s each on 16 vCPUs (AMD EPYC).", "PBEsol single point of a slab, in VASP, 5 runs (37 to 51 atoms): 491 to 2,796 s each on 32 vCPUs (AMD EPYC, Intel Xeon).", "PBEsol single point of a slab, in VASP, 19 runs (4 to 13 atoms): 28 to 440 s each on 16 vCPUs (AMD EPYC, Intel Xeon).", "RPBE single point of a slab, in VASP (51 atoms): 2,100 s on 32 vCPUs (AMD EPYC).", "RPBE single point of a slab, in VASP, 10 runs (4 to 13 atoms): 48 to 697 s each on 16 vCPUs (AMD EPYC, Intel Xeon).", "LDA single point of a slab, in VASP, 2 runs (51 atoms): 1,296 to 1,923 s each on 32 vCPUs (AMD EPYC).", "LDA single point of a slab, in VASP, 18 runs (4 to 13 atoms): 49 to 669 s each on 16 vCPUs (AMD EPYC, Intel Xeon)."]}